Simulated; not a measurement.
{"material": "amorphous Si₇₈La₂₂ oxide", "family": "silicate glasses and oxynitrides", "design": {"base": "Si", "second": "La", "second_percent": 22, "third": null, "third_percent": 0, "fourth": null, "fourth_percent": 0, "nitrogen": 0}, "nominal_atomic_percent": {"La": 7.61, "O": 65.4, "Si": 26.99}, "method": "One cell of this glass, which learned potentials quenched from the melt and DFT then relaxed. One cell's values scatter about the glass's. Springs kept the hot anions from pairing. So fast a quench leaves more disorder than a real glass has, and the composition may really crystallise or unmix. VASP then calculated the cells in r²SCAN+rVV10 at one k-point, without spin. A cell counts as relaxed if no force is over 0.15 eV/Å. A learned potential proposes how the ions follow a strain or a field, and directions in which it slides are pinned. That can leave one cell's modulus a fifth too high. The moduli are Voigt's averages, an upper bound. Neighbours are counted within 1.32 times the cation's usual distance to its three nearest anions, and their means are over the cations. The mean bond length averages each kind of bond's median. The formation energy is from the elements' crystals and molecules, whose runs had their own cutoff and k-meshes, with no correction. The electrons' responses are plain r²SCAN's. The spectrum is of independent electrons on a finer mesh, with the empty bands raised by HSE06's shift. Tauc's line is fitted where α is 30,000 to 200,000 per cm, and no gap is given where it ends well below the cells' lowest transitions. The index is at 633 nm, from ε∞ in a finite field, with that spectrum's dispersion.", "check_against_measurements": {"summary": "Against measurements on dense films and bulk glasses of oxides and oxynitrides, this method's mean error, and its root-mean-square error in a change, were: density 1% low and 5% (45 cases); Young's modulus 18% low and 21% (29 cases); index 1% high and 3% (34 cases); dielectric constant κ 3% low and 37% (76 cases); Tauc gap 13% low and 23% (31 cases, and 1 with no value). Over amorphous materials of all sorts, they were 1% high and 2% for 50 bond lengths, and 1% high and 13% for 53 coordination numbers. No formation energy or thermal conductivity was compared.", "properties": {"density": {"bar": "met", "least_change_taken_as_resolved": "12%"}, "Young's modulus": {"bar": "missed, with an error in a change of 21% (23% among films), against a bar of 11% and 64% for predicting no change", "least_change_taken_as_resolved": "26%"}, "refractive index": {"bar": "missed, with an error in a change of 4.1% among films, against a bar of 3.5% and 19% for predicting no change", "least_change_taken_as_resolved": "7%"}, "dielectric constant κ": {"bar": "missed, with an error in a change of 37% (45% among films), against a bar of 15% and 90% for predicting no change", "least_change_taken_as_resolved": "57%"}, "Tauc gap": {"bar": "missed, with an error in a change of 23%, against a bar of 9% and 39% for predicting no change", "least_change_taken_as_resolved": "26%"}, "mean bond length": {"bar": "missed, with an error in a change of 2.7% among films, against a bar of 2% and 22% for predicting no change", "least_change_taken_as_resolved": "4%"}, "mean coordination number": {"bar": "missed, with an error in a change of 13% (15% among films), against a bar of 10% and 69% for predicting no change", "least_change_taken_as_resolved": "17%"}}}, "atoms_in_the_cell": {"La": 8, "O": 66, "Si": 27}, "density_g_per_cm3": 3.288, "youngs_modulus_gpa": 73.138, "mean_coordination": 4.543, "mean_bond_length_angstrom": 1.905, "formation_energy_ev_per_atom": -3.164, "static_dielectric_constant": 7.553, "refractive_index": 1.617, "tauc_gap_ev": 6.553, "bulk_modulus_gpa": 51.284, "shear_modulus_gpa": 28.97, "electronic_dielectric_constant": 2.58, "hse06_gap_between_levels_at_gamma_ev": 5.76, "failures": [], "structure_from_the_learned_potential": {"cubic_cell_side_angstrom": 11.414, "positions_angstrom": {"La": [[8.988, 8.011, 1.856], [2.226, 4.723, 8.414], [1.836, 1.499, 10.873], [5.929, 1.909, 0.863], [6.085, 9.609, 7.288], [5.053, 10.347, 3.671], [9.526, 11.376, 9.918], [4.516, 3.182, 5.686]], "O": [[4.113, 1.284, 3.983], [3.887, 2.89, 7.976], [1.18, 2.542, 8.628], [0.391, 9.015, 8.035], [3.676, 5.34, 6.432], [5.745, 6.892, 1.21], [10.85, 1.441, 0.088], [5.818, 8.07, 9.399], [0.643, 6.256, 7.907], [3.462, 3.69, 3.401], [9.295, 5.759, 0.076], [4.474, 6.096, 3.296], [9.866, 7.638, 7.247], [8.826, 8.28, 4.965], [1.407, 6.507, 10.919], [4.004, 9.823, 1.77], [2.413, 5.43, 1.688], [0.041, 4.021, 3.997], [6.35, 4.097, 5.016], [1.567, 1.944, 3.422], [8.54, 1.758, 6.07], [1.178, 9.075, 10.53], [3.439, 11.199, 10.975], [4.428, 6.017, 10.538], [4.538, 0.322, 8.238], [7.04, 10.269, 5.309], [5.443, 2.143, 10.039], [3.696, 8.523, 10.797], [11.006, 7.952, 0.96], [0.189, 4.515, 0.658], [4.775, 4.46, 1.2], [1.208, 2.776, 5.991], [8.746, 10.038, 3.233], [6.202, 2.019, 7.352], [6.794, 3.197, 2.544], [8.223, 1.423, 0.018], [7.966, 6.165, 6.359], [10.929, 1.054, 7.127], [5.331, 7.678, 6.409], [7.138, 5.813, 3.132], [8.437, 1.333, 8.611], [9.325, 0.905, 2.245], [3.366, 1.896, 1.428], [6.241, 8.298, 3.327], [2.734, 9.931, 8.401], [2.168, 0.635, 6.93], [10.258, 6.137, 5.039], [9.598, 10.771, 5.637], [10.721, 1.549, 4.611], [8.662, 10.11, 0.749], [5.877, 5.456, 7.773], [8.037, 3.833, 7.652], [6.852, 5.143, 11.032], [10.074, 5.667, 2.496], [0.634, 11.313, 9.428], [8.188, 6.036, 8.971], [7.678, 9.828, 9.289], [8.806, 4.077, 4.141], [6.732, 0.031, 2.242], [2.308, 4.019, 10.737], [7.766, 7.728, 11.022], [5.844, 9.859, 11.28], [10.657, 7.509, 9.783], [3.715, 6.994, 8.377], [9.411, 3.397, 1.33], [4.133, 10.364, 6.137]], "Si": [[3.135, 2.073, 2.986], [7.484, 5.336, 7.661], [10.111, 4.799, 1.102], [9.514, 1.832, 0.911], [11.157, 7.527, 8.211], [8.039, 6.156, 10.547], [7.833, 2.235, 7.465], [5.457, 5.607, 0.283], [1.65, 5.104, 0.287], [0.344, 7.765, 10.979], [6.849, 8.988, 10.364], [4.337, 7.467, 9.804], [0.545, 2.567, 4.496], [4.681, 6.405, 7.098], [1.004, 1.714, 7.283], [3.753, 4.939, 2.422], [4.164, 9.913, 0.179], [7.232, 4.216, 3.684], [10.135, 4.933, 3.977], [8.282, 11.088, 2.003], [9.241, 7.034, 5.919], [1.265, 9.873, 9.111], [5.88, 6.841, 2.862], [5.015, 1.885, 8.548], [9.912, 0.932, 5.86], [8.513, 9.878, 4.835], [3.33, 11.026, 7.359]]}}, "structure_relaxed_by_dft": {"cubic_cell_side_angstrom": 11.389, "positions_angstrom": {"La": [[8.932, 7.952, 1.88], [2.163, 4.721, 8.361], [1.836, 1.514, 10.853], [5.926, 1.935, 0.851], [6.085, 9.565, 7.288], [5.032, 10.337, 3.673], [9.496, 11.353, 9.911], [4.504, 3.18, 5.66]], "O": [[4.106, 1.285, 3.953], [3.841, 2.861, 7.933], [1.144, 2.553, 8.594], [0.381, 9.01, 8.029], [3.653, 5.311, 6.424], [5.788, 6.873, 1.227], [10.848, 1.445, 0.115], [5.805, 8.045, 9.386], [0.572, 6.251, 7.865], [3.432, 3.696, 3.395], [9.279, 5.74, 0.099], [4.493, 6.092, 3.312], [9.792, 7.69, 7.234], [8.84, 8.225, 4.885], [1.391, 6.518, 10.865], [3.989, 9.818, 1.772], [2.44, 5.471, 1.669], [0.076, 4.024, 3.987], [6.345, 4.117, 5.031], [1.553, 1.925, 3.375], [8.491, 1.704, 6.021], [1.135, 9.087, 10.533], [3.445, 11.195, 10.938], [4.417, 6.02, 10.55], [4.529, 0.312, 8.228], [7.051, 10.221, 5.319], [5.439, 2.158, 10.001], [3.667, 8.517, 10.778], [10.951, 7.906, 0.978], [0.212, 4.543, 0.703], [4.788, 4.451, 1.222], [1.221, 2.734, 5.956], [8.688, 9.994, 3.192], [6.169, 2.02, 7.313], [6.806, 3.202, 2.557], [8.22, 1.454, 0.025], [7.939, 6.159, 6.339], [10.886, 1.045, 7.088], [5.329, 7.64, 6.403], [7.172, 5.817, 3.152], [8.39, 1.297, 8.567], [9.298, 0.877, 2.239], [3.368, 1.924, 1.4], [6.268, 8.297, 3.324], [2.74, 9.883, 8.403], [2.14, 0.591, 6.931], [10.279, 6.101, 5.102], [9.618, 10.713, 5.567], [10.685, 1.55, 4.569], [8.599, 10.079, 0.707], [5.865, 5.427, 7.778], [8.042, 3.806, 7.598], [6.846, 5.124, 10.991], [10.048, 5.677, 2.533], [0.636, 11.315, 9.388], [8.204, 5.992, 8.94], [7.668, 9.793, 9.256], [8.813, 4.064, 4.183], [6.693, 0.046, 2.223], [2.301, 4.034, 10.698], [7.76, 7.7, 10.99], [5.833, 9.833, 11.258], [10.593, 7.519, 9.77], [3.697, 6.961, 8.37], [9.434, 3.393, 1.392], [4.132, 10.337, 6.122]], "Si": [[3.123, 2.082, 2.959], [7.472, 5.306, 7.633], [10.104, 4.807, 1.139], [9.51, 1.839, 0.937], [11.089, 7.536, 8.194], [8.044, 6.131, 10.515], [7.803, 2.21, 7.418], [5.468, 5.594, 0.293], [1.659, 5.13, 0.28], [0.311, 7.763, 10.968], [6.846, 8.963, 10.351], [4.315, 7.454, 9.792], [0.545, 2.553, 4.463], [4.666, 6.372, 7.093], [0.989, 1.691, 7.262], [3.756, 4.949, 2.426], [4.158, 9.903, 0.178], [7.245, 4.213, 3.706], [10.137, 4.929, 4.006], [8.239, 11.053, 1.973], [9.223, 7.02, 5.908], [1.26, 9.862, 9.102], [5.901, 6.831, 2.881], [4.99, 1.884, 8.516], [9.884, 0.908, 5.812], [8.507, 9.823, 4.796], [3.324, 10.979, 7.354]]}}, "run_times": ["melt and quench on the learned potential PET-MAD-S 1.6, 2 runs (101 atoms): 6,227 to 6,535 s each on 4 vCPUs (Intel Xeon).", "r²SCAN+rVV10 relaxation in VASP, 6 runs (101 to 104 atoms): 324 to 474 s each on 16 vCPUs (AMD EPYC, Intel Xeon).", "r²SCAN response to a field in VASP, 4 runs (101 to 104 atoms): 1,064 to 2,120 s each on 16 vCPUs (AMD EPYC, Intel Xeon).", "r²SCAN response to a field in VASP (again, by damped steps, as the Born charges had missed their sum rule), 2 runs (101 atoms): 1,670 to 1,953 s each on 16 vCPUs (AMD EPYC).", "r²SCAN+rVV10 force constants in VASP, 4 runs (101 to 104 atoms): 430 to 1,090 s each on 16 vCPUs (AMD EPYC, Intel Xeon).", "r²SCAN+rVV10 elastic constants in VASP, 6 runs (101 to 104 atoms): 887 to 1,551 s each on 16 vCPUs (AMD EPYC, Intel Xeon).", "HSE06 levels in VASP, 4 runs (101 to 104 atoms): 192 to 253 s each on 16 vCPUs (Intel Xeon).", "r²SCAN optical spectrum in VASP, 4 runs (101 to 104 atoms): 637 to 1,212 s each on 16 vCPUs (AMD EPYC).", "melt and quench on the learned potential PET-MAD-S 1.6 (with VASP's single points, to correct its pressure), 4 runs (104 atoms): 5,737 to 8,808 s each on 4 vCPUs (AMD EPYC)."]}